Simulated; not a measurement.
{"film": "amorphous In–Ga oxide (In:Ga = 3:1)", "defect": "one Cl in place of an O", "series": "Cl atoms in place of O in amorphous In–Ga oxide (In:Ga = 3:1), from site to site", "method": "Plane-wave PAW DFT in our DFT code, at the one k-point (¼, ¼, ¼) and at the film's own fixed lattice. r²SCAN found the structures, with the middle of a smooth cutoff at 330 eV in the searches and then at 540 eV. HSE06, DD-PBE0 and HISS are single points at those structures, at 510 eV. DD-PBE0 has 1/ε∞ = 0.255 of exact exchange, by the film's calculated ε∞, and HISS is a double range-separated hybrid. An even number of electrons was relaxed without spin, and then tested for a lower magnetic state in r²SCAN, but not in the hybrids. \"HSE06, relaxed\" is no single point, but has each structure converged again in HSE06. At each charge DFT relaxed starting structures about the site. Where a first round of those gave a form of the wanted sort, with an even number of electrons, a learned potential proposed more. The lowest form of that sort was taken, which needn't be the lowest in the cell. Where hops were searched, it then settled, step by step, into any lower minimum that it reaches with its charge kept, either over less than 0.2 eV or, if that minimum is no hop away, by a way no higher than its lowest hop. The film wasn't annealed about it. At +1 it's the ion Cl⁻ at the chosen O's site, or within 2.5 Å of it. At −1, r²SCAN searched for a form that traps two further electrons on metals, of which one lies within 4.2 Å of that site or of the ion. Where there is none, or the level (+1/−1) lies over the conduction edge, it's a shallow donor as far as this search shows, and any such trap is at most metastable. Its starts had the ion at or beside its site, so that form and level are for an ion that has had no time to diffuse away. Parting into a neutral vacancy and a distant ion is often lower, and is estimated apart, where both were calculated. That adds the vacancy's formation energy to that of the added ion that is its cell's lowest in r²SCAN, with no interaction or barrier. Charge 0 wasn't searched, since all three traps of one electron that we tested gave it to the band in a larger cell. A formation energy has the Fermi level at the same method's conduction edge, counts Cl from ½Cl₂ and O from ½O₂ at rest, and has Kumagai and Oba's correction for a charge's images. A level (q/q′) is the Fermi level at which those charges' lowest forms tie. Unless they say otherwise, levels are counted from the same method's conduction edge in the perfect cell, with its atoms at rest, so a positive one is in the band. The valence edge is that cell's highest filled level, and a level under it means that the holes would rather be in the band. Two charges' forms may lie at different places, and what is calculated from both then includes the energy of that move. The edges are from a 2×2×2 mesh through Γ. Electrons that spread over more than a quarter of the atoms are the band's, and give no value. Atoms' charges and spins, lengths and harmonic wavenumbers are r²SCAN's, the last with all but the defect's own atoms held. A free energy adds the ideal gases, those atoms' modes and an O₂'s spin states, less the chosen O's three modes for each O of the film that those atoms include or replace, and no other change in the film's vibrations or edges. To see whether the glass itself had relaxed, each of r²SCAN's forms was undone and relaxed, which can miss a gain. A form one hop away wasn't, and may include one. It's the end of a hop that was recorded, and others may end lower. In, Ga and Zn count as bonded to O, F or N within 2.65, 2.35 and 2.5 Å, and to Cl within 0.35 more. Two anions are bonded within 2.1 Å, or 2.3 with Cl. A metal's count of O leaves out an added O₂. Its bond to O is broken or made if it passes that length by 0.15 Å on both sides. Coordinates are in Å from the middle of the defect's anions, or from the O that has most of a lone hole, as are a form's distances to the chosen site and to other forms. The film's change leaves out any atom that is added or taken out, with its bonds.", "film's_making": "The film is modelled by 8 cubic, periodic and stoichiometric cells of 180 atoms, with no surface and no hydrogen of their own. A learned potential cooled each from a melt, at 10 K/ps from 1,900 to 700 K, at no pressure. r²SCAN relaxed the cells to zero pressure, though a cube keeps a shear stress of about 1 GPa, and aged them: it put a vacancy (neutral, and +2) or a proton at each O, or a hydride beside each metal atom, relaxed, undid that and relaxed again, and kept any form that was over 0.04 eV lower with no O–O or metal–metal bond. A wider search can still find lower ones. A sputtered or ALD film isn't made so, and its structure may differ.", "known_errors": "At 30 sites of ten such defects in three compositions, r²SCAN's search was repeated with up to twice the starts and other random shakes. Of their 55 forms, 51 kept their energy within 0.05 eV. The other four differed by 0.3 to 0.5 eV (20 to 35% of r²SCAN's mean gap), two each way, so a search can miss a lower form. The two that fell were among the five traps beside F or Cl, so the level (+1/−1) may well be too high, there by 0.15 eV. In cells four times as large, relaxed again in r²SCAN at the lower cutoff and with no new search, 55 formation energies moved by 0.13 eV, and 39 levels by 0.12 (root mean squares; both about 9% of that gap). Those of charged added O, of two holes and of two trapped electrons moved by up to 0.5. At the same structures, 16 r²SCAN levels differed in VASP by 0.04 eV, and 47 formation energies by 0.08 (root mean squares; 3 and 6% of that gap). At 15 sites this defect's formation energy at +1 was higher there, by 0.13 eV (9%) on average, for a reason that we haven't traced. From each method's conduction edge, 27 two-electron levels of added O, and of N, F or Cl in an O's place, lay on average 0.60 eV higher in r²SCAN than in the RPA with G₀W₀'s edge, and 0.42 higher in HSE06 (20 and 14% of G₀W₀'s gap). DD-PBE0's and HISS's differed from the RPA's by 2 and 4% of it (root mean squares).", "lab_check": "No energy or level of this defect in an amorphous film was compared with a measurement, so those and their trends with composition are unchecked. In crystals, the enthalpies of making ZnCl₂, GaCl₃ and InCl₃ from their metals' oxides and Cl₂, with O₂ given off, were compared with measured ones, at 298 K and with r²SCAN's harmonic modes. HSE06's were 0.06 eV off for each Cl (a root mean square; 25% of these small enthalpies), within our bar of 0.2 eV, r²SCAN's 28%, DD-PBE0's 24% and HISS's 9%. HSE06's changes between metals were off by 12% of the measured changes, within our bar of 50%. None has dispersion, which would lower these open crystals, so errors may cancel there. HSE06's gap of amorphous InGaZnO₄ is 21% under measured ones, and DD-PBE0's and HISS's are 8 to 9% over.", "cell": {"atoms": "In54 Ga18 O108", "side_Å": 13.36, "film's_density_g/cm³": 6.51}, "site": "cell 2, site 76 (InGa2), an O that was chosen at random, apart from its cell's others", "that_O_in_the_perfect_film": {"its_metals_(and_how_many_O_each_has)": "Ga at 1.81 Å (4 O), Ga at 1.99 Å (5 O), In at 2.10 Å (6 O)", "Bader_charge_e": -1.3, "electron's_potential_energy_over_the_mean_at_O_eV": -0.08, "atoms_within_3.5_Å_of_it_xyz": "O 0.00 0.00 0.00; Ga 0.24 -0.56 1.71; Ga -0.49 -1.28 -1.45; In 1.12 1.68 -0.57; O 0.16 -0.09 -2.66; O -2.27 -0.37 -1.42; Ga -2.15 1.41 -0.84; O -0.77 2.30 -1.60; O -0.59 -2.23 1.82; O 0.47 -2.78 -0.90; O 1.96 -0.41 2.23; O -0.85 0.18 3.04; O -2.50 1.84 0.92; O 0.47 2.70 1.74; O 2.60 0.85 -1.86"}, "cell's_gap_eV": {"r²SCAN": 1.31, "HSE06": 2.28, "DD-PBE0": 3.02, "HISS": 3.21, "HSE06, relaxed": 2.39}, "calculated_static_permittivity_in_the_correction": 15.0, "charges": [{"charge": "+1", "starting_structures": "26", "it_is": "a chloride ion", "its_anions": [{"atom": "Cl", "its_metals_(and_how_many_O_each_has)": "Ga at 2.23 Å (3 O), In at 2.46 Å (5 O), Ga at 2.56 Å (4 O)", "Bader_charge_e": -0.62}], "from_the_chosen_site_Å": 0.2, "film's_change": {"furthest_move": "Ga by 0.62 Å", "move_over_0.5_Å": "2 Ga", "bonds_made": "1 Ga–O"}, "atoms_within_3.5_Å_xyz": "Cl 0.00 0.00 0.00; Ga 0.45 -0.72 2.06; In 1.24 2.00 -0.68; Ga -0.59 -1.61 -1.90; Ga -2.13 1.43 -1.11; O 0.12 -0.21 -2.85; O -2.26 -0.38 -1.72; O -0.52 -2.25 1.81; O -0.68 2.38 -1.72; O 0.53 -2.83 -1.10; O 2.15 -0.35 2.22; O -2.52 1.78 0.67; O -0.72 0.20 3.12; O 0.52 2.82 1.53; O 2.55 0.96 -1.99; Ga 0.46 -3.33 0.71", "its_own_atoms'_wavenumbers_cm⁻¹": [352, 258, 135], "formation_energy_eV": {"r²SCAN": 1.95, "HSE06": 2.21, "DD-PBE0": 2.53, "HISS": 2.67, "HSE06, relaxed": 2.27}, "of_which_the_images'_correction_in_r²SCAN_eV": 0.09, "to_add_for_a_free_energy_eV": {"against": "1 bar of Cl₂ and 0.2 bar of O₂", "100 °C": -0.03}}, {"charge": "−1", "starting_structures": "41, of which 30 shared their charge with a band, or had no bond to hold it", "it_is": "a chloride ion, with two electrons trapped near it", "its_anions": [{"atom": "Cl", "its_metals_(and_how_many_O_each_has)": "Ga at 2.26 Å (3 O), In at 2.73 Å (5 O)", "Bader_charge_e": -0.66}], "trapped_electrons": {"of_the_highest_filled_level": "Ga with 3 O has 19% (and gains 0.63 e), In with 4 O has 17% (and gains 0.54 e)", "closest_of_those_metals": "Ga–In at 2.67 Å, against 3.31 in the perfect film"}, "from_the_chosen_site_Å": 2.78, "film's_change": {"furthest_move": "O by 0.75 Å", "move_over_0.5_Å": "5 O, 1 Ga and 1 In", "bonds_broken": "5 In–O and 2 Ga–O", "bonds_made": "3 In–O and 1 Ga–O"}, "atoms_within_3.5_Å_xyz": "Cl 0.00 0.00 0.00; Ga 1.52 -0.03 -1.68; O 1.98 -0.12 1.87; In -2.28 0.91 -1.20; O -0.64 1.84 -2.06; O -2.85 -0.54 0.23; O -0.46 -2.42 -1.68; O 2.82 -1.08 -0.95; Ga 2.71 -1.45 0.89; Ga 2.38 1.69 1.37; In -2.18 -2.41 -0.51; O 0.83 -0.64 -3.27; In -2.69 0.02 2.17", "its_own_atoms'_wavenumbers_cm⁻¹": [267, 250, 135], "trapped_electrons'_Kohn–Sham_level_from_the_conduction_edge_eV": {"r²SCAN": -0.53, "HSE06": -1.17, "DD-PBE0": -1.87, "HISS": -1.78, "HSE06, relaxed": -1.3}, "formation_energy_eV": {"r²SCAN": 3.25, "HSE06": 3.17, "DD-PBE0": 2.83, "HISS": 2.91, "HSE06, relaxed": 3.16}, "of_which_the_images'_correction_in_r²SCAN_eV": 0.06, "to_add_for_a_free_energy_eV": {"against": "1 bar of Cl₂ and 0.2 bar of O₂"}}], "between_the_charges'_forms_in_r²SCAN_Å": {"+1 and −1": 2.7}, "levels_from_the_conduction_edge_eV": {"(+1/−1)": {"r²SCAN": 0.65, "HSE06": 0.48, "DD-PBE0": 0.15, "HISS": 0.12, "HSE06, relaxed": 0.45}}, "stablest_of_these_charges_at_the_conduction_edge,_before_any_hop": {"r²SCAN": "+1", "HSE06": "+1", "DD-PBE0": "+1", "HISS": "+1", "HSE06, relaxed": "+1"}, "those_methods_agree_on_it": true, "formation_energy_of_this_site's_bare_vacancy,_before_any_settling_elsewhere,_by_charge_eV": {"+2": {"r²SCAN": 2.79, "HSE06": 2.86, "DD-PBE0": 3.53, "HISS": 3.96, "HSE06, relaxed": 3.0}, "0": {"r²SCAN": 3.46, "HSE06": 3.29, "DD-PBE0": 3.31, "HISS": 3.75, "HSE06, relaxed": 3.2}}, "energy_of_filling_it_from_½Cl₂,_with_electrons_at_the_conduction_edge_eV": {"from charge 0 to +1": {"r²SCAN": -1.51, "HSE06": -1.07, "DD-PBE0": -0.78, "HISS": -1.08, "HSE06, relaxed": -0.93}, "from charge +2 to +1": {"r²SCAN": -0.84, "HSE06": -0.65, "DD-PBE0": -1.0, "HISS": -1.29, "HSE06, relaxed": -0.73}}, "if_it_parts_into_that_vacancy_and_a_distant_ion": {"added_ions_compared_in_this_cell": 1, "formation_energy_of_the_lowest_at_−1_eV": {"r²SCAN": -0.22, "HSE06": 0.02, "DD-PBE0": -0.34, "HISS": -0.59, "HSE06, relaxed": -0.01}, "its_sum_with_the_neutral_vacancy's_eV": {"r²SCAN": 3.24, "HSE06": 3.3, "DD-PBE0": 2.97, "HISS": 3.16, "HSE06, relaxed": 3.19}, "that_sum_over_the_searched_form_at_−1_eV": {"r²SCAN": -0.01, "HSE06": 0.13, "DD-PBE0": 0.14, "HISS": 0.25, "HSE06, relaxed": 0.03}, "level_(+1/−1)_with_that_sum,_from_the_conduction_edge_eV": {"r²SCAN": 0.65, "HSE06": 0.54, "DD-PBE0": 0.22, "HISS": 0.24, "HSE06, relaxed": 0.46}}, "notes": ["At charge −1, in r²SCAN, the highest filled level lies within 0.55 eV of the conduction edge, so in a larger cell the band may take its electrons.", "At charge −1 the ion lies 2.8 Å from its site, so that form may be better seen as an added ion near a neutral vacancy.", "In r²SCAN, HSE06, DD-PBE0, HISS and relaxed HSE06 it's a shallow donor here, unless the ion can leave its site behind, and this form at −1 is at most metastable."], "note_on_the_runs": "A run of rough relaxations has up to four, with the time of all and the steps of the longest.", "run_times": ["rough r²SCAN relaxations of a search, in our DFT code, 29 runs (180 atoms): 120 to 2,384 s each on 4 vCPUs (AMD EPYC, Intel Xeon).", "relaxations with a learned potential, and not DFT (180 atoms): 7 s on one shared H100.", "r²SCAN relaxation and single point, in our DFT code, 3 runs (180 atoms): 228 to 299 s each on 8 vCPUs (AMD EPYC).", "single points in HSE06, DD-PBE0, HISS, with the search for lower states, in our DFT code, 2 runs (180 atoms): 44 to 79 s each on one H100.", "HSE06 relaxation and single point, in our DFT code, 2 runs (180 atoms): 28 to 33 s each on one H100.", "r²SCAN force constants by finite differences, in our DFT code, 3 runs (180 atoms): 247 to 255 s each on 8 vCPUs (AMD EPYC, Intel Xeon).", "the molecule Cl₂ in each method, with its modes, in our DFT code (2 atoms): 215 s on 8 vCPUs (AMD EPYC 9755).", "the molecule O₂ in each method, in our DFT code (2 atoms): 43 s on one H200.", "rough r²SCAN relaxations of a search, in our DFT code (180 atoms): 44 s on 8 vCPUs (AMD EPYC).", "single points in HSE06, DD-PBE0, HISS, with the search for lower states, in our DFT code (180 atoms): 1,654 s on 16 vCPUs (Intel Xeon).", "HSE06 relaxation and single point, in our DFT code (180 atoms): 451 s on 16 vCPUs (AMD EPYC).", "single points in r²SCAN, HSE06, DD-PBE0, HISS, with the search for lower states, in our DFT code (180 atoms): 11,593 s on 32 vCPUs (Intel Xeon).", "single points in HSE06, with the search for lower states, in our DFT code (180 atoms): 43 s on one H100."]}